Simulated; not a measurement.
{"series": "Responses to fields and strains: HfO2 with n Ti on cation sites, in a cell of 32 formula units, as a (111) film at +2% strain", "what_changes": "the number n", "about": "These values are gathered from the members' own records, and the series may have further members that aren't given here. A pair of members is compared in the methods that have both. The methods disagree on it if two put it in opposite orders, each by more than any stated margin, and it's otherwise too close to tell if one is within that margin. Signs are counted likewise. A percentage is null where the mean size is within the margin. Agreement between methods doesn't show that they're right.", "quantities": [{"quantity": "the polar phase's static permittivity normal to the film", "methods_and_checks": ["DFT, for one domain at 0 K, from structures that the learned potential PET-MAD proposed. Each functional has its own relaxations. Against measurements, the static permittivity of stress-free cells in r²SCAN+rVV10 had errors of −31 to +145% (8 values) in HfO2 and its alloys and −11 to +27% (6 values) in ZrO2 and its alloys."], "members": [{"member": "n = 0 (Hf32O64)", "r²SCAN+rVV10": 21.5, "r²SCAN": 22.3, "PBEsol": 22.9, "LDA": 21.6}, {"member": "n = 2 (Hf30Ti2O64)", "r²SCAN+rVV10": 23.8, "r²SCAN": 25.0, "PBEsol": 25.3, "LDA": 23.6}, {"member": "n = 4 (Hf28Ti4O64)", "r²SCAN+rVV10": 31.0, "r²SCAN": 36.3, "PBEsol": 33.8, "LDA": 26.0}], "agreement": {"margin": 0.3, "all methods": {"on_each_member's_sign": {"agree": 3, "disagree": 0}, "on_each_pair's_order": {"agree": 3, "disagree": 0}}, "r²SCAN against r²SCAN+rVV10": {"on_each_member's_sign": {"agree": 3, "disagree": 0}, "on_each_pair's_order": {"agree": 3, "disagree": 0}, "mean_difference": 2.43, "mean_absolute_difference_as_percent_of_the_mean_size": 9.6, "mean_absolute_difference_in_changes_between_members_as_percent_of_their_mean_size": 47.4}, "PBEsol against r²SCAN+rVV10": {"on_each_member's_sign": {"agree": 3, "disagree": 0}, "on_each_pair's_order": {"agree": 3, "disagree": 0}, "mean_difference": 1.9, "mean_absolute_difference_as_percent_of_the_mean_size": 7.5, "mean_absolute_difference_in_changes_between_members_as_percent_of_their_mean_size": 14.7}, "LDA against r²SCAN+rVV10": {"on_each_member's_sign": {"agree": 3, "disagree": 0}, "on_each_pair's_order": {"agree": 3, "disagree": 0}, "mean_difference": -1.7, "mean_absolute_difference_as_percent_of_the_mean_size": 6.9, "mean_absolute_difference_in_changes_between_members_as_percent_of_their_mean_size": 53.7}}}, {"quantity": "the polar phase's e33, in C/m²", "methods_and_checks": ["DFT, for one domain at 0 K, from structures that the learned potential PET-MAD proposed. Each functional has its own relaxations. Signs are for an axis along the polarisation, as counted from the fluorite structure. This quantity wasn't checked against measurements in HfO2 or ZrO2."], "members": [{"member": "n = 0 (Hf32O64)", "r²SCAN+rVV10": -1.41, "r²SCAN": -1.45, "PBEsol": -1.36, "LDA": -1.36}, {"member": "n = 2 (Hf30Ti2O64)", "r²SCAN+rVV10": -1.91, "r²SCAN": -2.04, "PBEsol": -1.81, "LDA": -1.85}, {"member": "n = 4 (Hf28Ti4O64)", "r²SCAN+rVV10": -3.5, "r²SCAN": -4.04, "PBEsol": -3.66, "LDA": -2.71}], "agreement": {"margin": 0.015, "all methods": {"on_each_member's_sign": {"agree": 3, "disagree": 0}, "on_each_pair's_order": {"agree": 3, "disagree": 0}}, "r²SCAN against r²SCAN+rVV10": {"on_each_member's_sign": {"agree": 3, "disagree": 0}, "on_each_pair's_order": {"agree": 3, "disagree": 0}, "mean_difference": -0.237, "mean_absolute_difference_as_percent_of_the_mean_size": 10.4, "mean_absolute_difference_in_changes_between_members_as_percent_of_their_mean_size": 23.9}, "PBEsol against r²SCAN+rVV10": {"on_each_member's_sign": {"agree": 3, "disagree": 0}, "on_each_pair's_order": {"agree": 3, "disagree": 0}, "mean_difference": -0.00333, "mean_absolute_difference_as_percent_of_the_mean_size": 4.5, "mean_absolute_difference_in_changes_between_members_as_percent_of_their_mean_size": 12.4}, "LDA against r²SCAN+rVV10": {"on_each_member's_sign": {"agree": 3, "disagree": 0}, "on_each_pair's_order": {"agree": 3, "disagree": 0}, "mean_difference": 0.3, "mean_absolute_difference_as_percent_of_the_mean_size": 13.2, "mean_absolute_difference_in_changes_between_members_as_percent_of_their_mean_size": 35.4}}}, {"quantity": "the polar phase's d33 with its plane clamped, in pm/V", "methods_and_checks": ["DFT, for one domain at 0 K, from structures that the learned potential PET-MAD proposed. Each functional has its own relaxations. Signs are for an axis along the polarisation, as counted from the fluorite structure. This quantity wasn't checked against measurements in HfO2 or ZrO2."], "members": [{"member": "n = 0 (Hf32O64)", "r²SCAN+rVV10": -1.06, "r²SCAN": -1.33, "PBEsol": -0.92, "LDA": -0.6}, {"member": "n = 2 (Hf30Ti2O64)", "r²SCAN+rVV10": -1.25, "r²SCAN": -1.88, "PBEsol": -0.95, "LDA": -0.22}, {"member": "n = 4 (Hf28Ti4O64)", "r²SCAN+rVV10": -4.3, "r²SCAN": -6.58, "PBEsol": -4.28, "LDA": -1.8}], "agreement": {"margin": 0.05, "all methods": {"on_each_member's_sign": {"agree": 3, "disagree": 0}, "on_each_pair's_order": {"agree": 2, "disagree": 1}}, "r²SCAN against r²SCAN+rVV10": {"on_each_member's_sign": {"agree": 3, "disagree": 0}, "on_each_pair's_order": {"agree": 3, "disagree": 0}, "mean_difference": -1.06, "mean_absolute_difference_as_percent_of_the_mean_size": 48.1, "mean_absolute_difference_in_changes_between_members_as_percent_of_their_mean_size": 62.0}, "PBEsol against r²SCAN+rVV10": {"on_each_member's_sign": {"agree": 3, "disagree": 0}, "on_each_pair's_order": {"agree": 2, "disagree": 0, "too_close_to_tell": 1}, "mean_difference": 0.153, "mean_absolute_difference_as_percent_of_the_mean_size": 7.0, "mean_absolute_difference_in_changes_between_members_as_percent_of_their_mean_size": 8.6}, "LDA against r²SCAN+rVV10": {"on_each_member's_sign": {"agree": 3, "disagree": 0}, "on_each_pair's_order": {"agree": 2, "disagree": 1}, "mean_difference": 1.33, "mean_absolute_difference_as_percent_of_the_mean_size": 60.4, "mean_absolute_difference_in_changes_between_members_as_percent_of_their_mean_size": 63.0}}}, {"quantity": "the monoclinic phase's static permittivity normal to the film, with its long axis (when stress-free) at about 55° to the film's normal, its twofold axis at about 55° to the film's normal and the normal within its obtuse angle", "methods_and_checks": ["DFT, for one domain at 0 K, from structures that the learned potential PET-MAD proposed. Each functional has its own relaxations. Against measurements, the static permittivity of stress-free cells in r²SCAN+rVV10 had errors of −31 to +145% (8 values) in HfO2 and its alloys and −11 to +27% (6 values) in ZrO2 and its alloys."], "members": [{"member": "n = 0 (Hf32O64)", "r²SCAN+rVV10": 19.2, "r²SCAN": 19.6, "PBEsol": 20.1, "LDA": 19.2}, {"member": "n = 2 (Hf30Ti2O64)", "r²SCAN+rVV10": 20.8, "r²SCAN": 21.3, "PBEsol": 21.7, "LDA": 20.6}, {"member": "n = 4 (Hf28Ti4O64)", "r²SCAN+rVV10": 23.0, "r²SCAN": 23.5, "PBEsol": 23.7, "LDA": 22.2}], "agreement": {"margin": 0.2, "all methods": {"on_each_member's_sign": {"agree": 3, "disagree": 0}, "on_each_pair's_order": {"agree": 3, "disagree": 0}}, "r²SCAN against r²SCAN+rVV10": {"on_each_member's_sign": {"agree": 3, "disagree": 0}, "on_each_pair's_order": {"agree": 3, "disagree": 0}, "mean_difference": 0.467, "mean_absolute_difference_as_percent_of_the_mean_size": 2.2, "mean_absolute_difference_in_changes_between_members_as_percent_of_their_mean_size": 2.6}, "PBEsol against r²SCAN+rVV10": {"on_each_member's_sign": {"agree": 3, "disagree": 0}, "on_each_pair's_order": {"agree": 3, "disagree": 0}, "mean_difference": 0.833, "mean_absolute_difference_as_percent_of_the_mean_size": 4.0, "mean_absolute_difference_in_changes_between_members_as_percent_of_their_mean_size": 5.3}, "LDA against r²SCAN+rVV10": {"on_each_member's_sign": {"agree": 3, "disagree": 0}, "on_each_pair's_order": {"agree": 3, "disagree": 0}, "mean_difference": -0.333, "mean_absolute_difference_as_percent_of_the_mean_size": 1.6, "mean_absolute_difference_in_changes_between_members_as_percent_of_their_mean_size": 21.1}}}]}